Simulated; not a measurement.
{"material": "amorphous Ge₀.₈B₀.₂O₁.₉ on 4H-SiC", "family": "amorphous insulators on GaN and silicon carbide", "design": {"channel": "4H-SiC", "host": "Ge", "guest": "B", "share": 0.2, "nitrogen": 0}, "what": "one cell of amorphous Ge₀.₈B₀.₂O₁.₉", "formula": "B8Ge32O76", "method": "Quenched from the melt with the learned potential PET-MAD, which also gave the vibrations, and relaxed with its cell in r²SCAN (our DFT code). The gap with vibrations is from one snapshot, so its difference from the gap at rest is noisy. A gap is at Γ. It passes over one filled level for every 20 anions, and up to as many empty ones that are spread over fewer than ten atoms. The optical permittivity is from r²SCAN in VASP.", "check_against_measurements": {"summary": "Barriers for holes were compared with 18 photoemission values from three groups, mostly of simple oxides on GaN. A change of insulator within one group's values was 0.63 eV off, against 1.03 eV for predicting no change, but among the metal oxides alone it was hardly better than predicting no change. Barriers for electrons failed the same check (1.6 eV off, no better than no change), and oxynitrides, the interface's own dipole and the other properties are unchecked.", "properties": {"barrier for holes": {"bar": "missed, with an error in a change of 0.63 eV, where 0.5 was allowed and predicting no change gives 1.03", "least_change_taken_as_resolved": "0.65 eV"}}, "failed": {"barrier for electrons": "an error in a change of 1.63 eV, against a bar of 0.50 and 1.60 for predicting no change"}}, "known_limit": "Against 12 measured cases on GaN and SiC, ten of this method's conduction edges were within about 0.8 eV, as often high as low. MgO's was about 3 eV too low, and that of an oxide of Al and Ti 1.5 eV too high. So a change in the barrier for electrons between insulators was no better than predicting none.", "caveats": ["By our own rule, a cell is partly crystallised if its cations' strongest Bragg peak is over half a perfect crystal's. Glassy ones have 0.15 to 0.4 of it, and some lie between.", "The hybrid's gaps of these glasses can miss those of real films by about 2 eV either way. Silica's is 9.9 eV against a measured 8.9 (Afanas'ev and Stesmans, 2000), and MgO's barriers on GaN are 2.3 eV for holes and 0.1 for electrons, against a measured 1.2 and 2.8 (Supardan and colleagues, 2019)."], "quench_ps": 13.8, "partly_crystallised": false, "density_g_cm3": 3.212, "optical_permittivity_zz": 2.427, "gap_ev": {"r2scan": 3.976, "hse06": 5.225, "dielectric_dependent_pbe0": 7.768, "dielectric_dependent_pbe0_with_vibrations": 7.369}, "cations": {"B": {"anions_around": 3.0, "median_bond_angstrom": 1.369}, "Ge": {"anions_around": 4.0, "median_bond_angstrom": 1.752}}, "largest_force_left_ev_angstrom": 0.049, "structure_from_learned_potential": {"lattice_angstrom": [[12.347, 0.0, 0.0], [0.0, 12.347, 0.0], [0.0, 0.0, 12.347]], "sites_fractional": [["O", 0.1708, 0.2506, 0.2451], ["O", 0.1074, 0.2391, 0.6283], ["O", 0.4108, 0.8386, 0.7671], ["O", 0.6685, 0.0883, 0.5265], ["Ge", 0.2258, 0.9657, 0.5837], ["O", 0.689, 0.4973, 0.0708], ["O", 0.3137, 0.0322, 0.6711], ["Ge", 0.7302, 0.7913, 0.4509], ["Ge", 0.7694, 0.89, 0.6706], ["Ge", 0.397, 0.1416, 0.7028], ["O", 0.4976, 0.9214, 0.5695], ["B", 0.3199, 0.855, 0.8284], ["Ge", 0.652, 0.5337, 0.417], ["O", 0.6564, 0.0891, 0.9469], ["Ge", 0.7734, 0.4783, 0.6414], ["O", 0.0285, 0.661, 0.3077], ["Ge", 0.9242, 0.8651, 0.8792], ["Ge", 0.3769, 0.573, 0.6041], ["Ge", 0.0464, 0.1357, 0.5517], ["Ge", 0.2002, 0.1511, 0.3409], ["O", 0.6521, 0.9002, 0.401], ["O", 0.2908, 0.6321, 0.1557], ["O", 0.2361, 0.3253, 0.0431], ["O", 0.9563, 0.8308, 0.1822], ["Ge", 0.1355, 0.5873, 0.5998], ["Ge", 0.7484, 0.2881, 0.7878], ["O", 0.1182, 0.3275, 0.8441], ["O", 0.4951, 0.6069, 0.2364], ["O", 0.689, 0.541, 0.7368], ["O", 0.4936, 0.0805, 0.3922], ["O", 0.3482, 0.568, 0.7452], ["B", 0.9359, 0.5441, 0.5095], ["O", 0.0458, 0.5408, 0.503], ["O", 0.4657, 0.7848, 0.1612], ["O", 0.8168, 0.1005, 0.3517], ["O", 0.0763, 0.875, 0.3745], ["Ge", 0.5723, 0.445, 0.0093], ["Ge", 0.3915, 0.5336, 0.1734], ["O", 0.2158, 0.8425, 0.7877], ["O", 0.3407, 0.4195, 0.2396], ["O", 0.4598, 0.6893, 0.5908], ["O", 0.1992, 0.6214, 0.8541], ["O", 0.4952, 0.3261, 0.4281], ["O", 0.2088, 0.0365, 0.2539], ["O", 0.2783, 0.8335, 0.5797], ["Ge", 0.9278, 0.5634, 0.2862], ["O", 0.8856, 0.5566, 0.6073], ["O", 0.6974, 0.453, 0.525], ["O", 0.1584, 0.9637, 0.9896], ["O", 0.8353, 0.6346, 0.2057], ["O", 0.8627, 0.7972, 0.4006], ["O", 0.7237, 0.1877, 0.1482], ["Ge", 0.7076, 0.5794, 0.1836], ["Ge", 0.7911, 0.0799, 0.2132], ["O", 0.5722, 0.5122, 0.8844], ["O", 0.4136, 0.4386, 0.5695], ["Ge", 0.414, 0.8202, 0.6251], ["O", 0.5121, 0.5167, 0.431], ["O", 0.2457, 0.8508, 0.1041], ["O", 0.9375, 0.4447, 0.211], ["O", 0.7869, 0.2753, 0.925], ["B", 0.4732, 0.4235, 0.4764], ["Ge", 0.439, 0.1984, 0.4535], ["O", 0.6666, 0.9475, 0.7513], ["B", 0.2416, 0.5572, 0.7728], ["O", 0.8328, 0.3623, 0.7019], ["O", 0.08, 0.1497, 0.4157], ["O", 0.7396, 0.9457, 0.1893], ["O", 0.1569, 0.1031, 0.807], ["O", 0.2913, 0.8115, 0.3115], ["O", 0.7167, 0.7832, 0.5926], ["O", 0.9664, 0.0001, 0.8742], ["O", 0.3139, 0.249, 0.7444], ["O", 0.0834, 0.702, 0.6678], ["Ge", 0.1729, 0.2333, 0.7536], ["Ge", 0.2262, 0.3605, 0.1811], ["Ge", 0.1269, 0.7323, 0.8004], ["Ge", 0.9764, 0.7934, 0.3161], ["O", 0.8613, 0.8312, 0.7587], ["O", 0.172, 0.499, 0.7063], ["B", 0.2464, 0.9011, 0.0062], ["Ge", 0.3261, 0.7671, 0.1812], ["O", 0.3048, 0.2127, 0.415], ["B", 0.0256, 0.4272, 0.1467], ["O", 0.6393, 0.7037, 0.1626], ["Ge", 0.6311, 0.073, 0.8068], ["O", 0.72, 0.1601, 0.7371], ["O", 0.9072, 0.0476, 0.1328], ["O", 0.0104, 0.3793, 0.0481], ["B", 0.6282, 0.4723, 0.7997], ["Ge", 0.6896, 0.2126, 0.012], ["O", 0.5792, 0.3031, 0.0158], ["Ge", 0.1088, 0.3009, 0.9828], ["O", 0.6266, 0.3619, 0.781], ["O", 0.0263, 0.7674, 0.8919], ["O", 0.4924, 0.1012, 0.7984], ["O", 0.4447, 0.4859, 0.0526], ["O", 0.1244, 0.4596, 0.1854], ["O", 0.8376, 0.8548, 0.9904], ["O", 0.2581, 0.6049, 0.531], ["Ge", 0.8601, 0.9108, 0.1179], ["O", 0.3306, 0.8847, 0.9346], ["O", 0.6887, 0.4856, 0.2897], ["O", 0.2532, 0.9988, 0.4476], ["Ge", 0.2055, 0.9204, 0.3365], ["Ge", 0.8067, 0.0773, 0.4931], ["B", 0.5328, 0.7013, 0.1869], ["O", 0.0622, 0.1692, 0.0038], ["O", 0.091, 0.0073, 0.6022], ["O", 0.8389, 0.9572, 0.5646], ["Ge", 0.5735, 0.994, 0.4736], ["O", 0.8764, 0.5337, 0.4165], ["O", 0.9061, 0.1606, 0.5517], ["O", 0.4697, 0.18, 0.5899], ["O", 0.6704, 0.6729, 0.4058], ["Ge", 0.0858, 0.0598, 0.9198]]}, "structure_after_r2scan": {"lattice_angstrom": [[12.595, 0.328, -0.249], [0.328, 11.952, 0.01], [-0.249, 0.01, 12.47]], "sites_fractional": [["O", 0.1609, 0.3047, 0.2658], ["O", 0.0879, 0.2444, 0.6367], ["O", 0.4078, 0.837, 0.7593], ["O", 0.6644, 0.0668, 0.5298], ["Ge", 0.2211, 0.971, 0.5666], ["O", 0.6742, 0.5426, 0.0827], ["O", 0.3058, 0.045, 0.6491], ["Ge", 0.7264, 0.78, 0.4561], ["Ge", 0.769, 0.8914, 0.6819], ["Ge", 0.3903, 0.148, 0.6914], ["O", 0.4893, 0.9244, 0.5713], ["B", 0.3218, 0.8592, 0.8206], ["Ge", 0.679, 0.5024, 0.4319], ["O", 0.6366, 0.0993, 0.9504], ["Ge", 0.8013, 0.4496, 0.6458], ["O", 0.0129, 0.6645, 0.3388], ["Ge", 0.9374, 0.8499, 0.8745], ["Ge", 0.3817, 0.5691, 0.5996], ["Ge", 0.0351, 0.1464, 0.5481], ["Ge", 0.1844, 0.1829, 0.3418], ["O", 0.6262, 0.8725, 0.3984], ["O", 0.295, 0.6664, 0.1174], ["O", 0.2122, 0.2916, 0.0453], ["O", 0.9471, 0.8158, 0.1866], ["Ge", 0.1461, 0.5723, 0.6015], ["Ge", 0.7526, 0.2768, 0.8004], ["O", 0.1097, 0.329, 0.8431], ["O", 0.4827, 0.5828, 0.2252], ["O", 0.7233, 0.5378, 0.7282], ["O", 0.4871, 0.0755, 0.3913], ["O", 0.3674, 0.5544, 0.7396], ["B", 0.9593, 0.504, 0.5086], ["O", 0.0662, 0.5142, 0.5037], ["O", 0.4407, 0.7791, 0.2585], ["O", 0.7934, 0.085, 0.358], ["O", 0.0403, 0.9064, 0.3725], ["Ge", 0.5811, 0.4785, 0.9986], ["Ge", 0.3837, 0.5489, 0.1312], ["O", 0.2185, 0.8324, 0.7932], ["O", 0.3355, 0.4291, 0.1866], ["O", 0.4602, 0.6853, 0.5854], ["O", 0.2236, 0.603, 0.852], ["O", 0.4957, 0.3216, 0.4124], ["O", 0.1693, 0.0706, 0.2491], ["O", 0.2761, 0.8342, 0.575], ["Ge", 0.9281, 0.56, 0.2961], ["O", 0.9151, 0.5115, 0.6068], ["O", 0.7278, 0.4083, 0.5316], ["O", 0.1733, 0.9596, 0.9987], ["O", 0.8204, 0.64, 0.2376], ["O", 0.8458, 0.8246, 0.4056], ["O", 0.7107, 0.1893, 0.1537], ["Ge", 0.697, 0.5833, 0.2136], ["Ge", 0.7808, 0.0756, 0.2186], ["O", 0.6123, 0.5422, 0.8779], ["O", 0.4149, 0.4358, 0.5487], ["Ge", 0.4113, 0.8203, 0.6202], ["O", 0.5419, 0.5106, 0.4449], ["O", 0.3284, 0.9022, 0.0997], ["O", 0.9436, 0.4609, 0.1957], ["O", 0.7871, 0.2617, 0.9378], ["B", 0.4843, 0.4203, 0.4676], ["Ge", 0.4335, 0.1996, 0.4484], ["O", 0.668, 0.9407, 0.7673], ["B", 0.2656, 0.5398, 0.7695], ["O", 0.8494, 0.3336, 0.7242], ["O", 0.0734, 0.1824, 0.4207], ["O", 0.7384, 0.9416, 0.1742], ["O", 0.1736, 0.0997, 0.8122], ["O", 0.2136, 0.821, 0.2698], ["O", 0.7098, 0.7982, 0.5941], ["O", 0.9905, 0.9786, 0.8491], ["O", 0.304, 0.256, 0.7374], ["O", 0.0901, 0.6869, 0.6728], ["Ge", 0.1687, 0.2343, 0.7538], ["Ge", 0.2129, 0.3747, 0.1606], ["Ge", 0.1406, 0.7164, 0.8031], ["Ge", 0.9568, 0.8018, 0.3262], ["O", 0.8597, 0.8127, 0.7646], ["O", 0.198, 0.4796, 0.7033], ["B", 0.2788, 0.9257, 0.002], ["Ge", 0.3184, 0.7915, 0.1864], ["O", 0.2986, 0.2165, 0.417], ["B", 0.0187, 0.4446, 0.1218], ["O", 0.6186, 0.7025, 0.2527], ["Ge", 0.6208, 0.0721, 0.8112], ["O", 0.7091, 0.1547, 0.7437], ["O", 0.903, 0.0492, 0.1515], ["O", 0.994, 0.3798, 0.0347], ["B", 0.6584, 0.4854, 0.7966], ["Ge", 0.6822, 0.2188, 0.0173], ["O", 0.588, 0.3328, 0.0169], ["Ge", 0.0879, 0.29, 0.9748], ["O", 0.6419, 0.3726, 0.7858], ["O", 0.0396, 0.7452, 0.8919], ["O", 0.484, 0.0989, 0.7889], ["O", 0.4471, 0.5203, 0.0123], ["O", 0.1181, 0.4861, 0.1383], ["O", 0.8568, 0.8641, 0.9846], ["O", 0.2589, 0.6067, 0.5346], ["Ge", 0.8636, 0.9118, 0.1155], ["O", 0.341, 0.9128, 0.9152], ["O", 0.6993, 0.4655, 0.2987], ["O", 0.2381, 0.9982, 0.4304], ["Ge", 0.1611, 0.9455, 0.3223], ["Ge", 0.8007, 0.0689, 0.4999], ["B", 0.5118, 0.6905, 0.2463], ["O", 0.0382, 0.1572, 0.9809], ["O", 0.0883, 0.0119, 0.59], ["O", 0.8479, 0.968, 0.5972], ["Ge", 0.5665, 0.981, 0.4726], ["O", 0.9015, 0.488, 0.4149], ["O", 0.8958, 0.1668, 0.5366], ["O", 0.4633, 0.1911, 0.586], ["O", 0.726, 0.6355, 0.4518], ["Ge", 0.0958, 0.0459, 0.9095]]}, "run_times": ["r²SCAN and HSE06 on the channel's crystal in our DFT code (8 atoms): 8 s on 16 vCPUs (Intel Xeon).", "melt, quench and vibrations of the glass with PET-MAD, 6 runs (116 atoms): 2,607 to 2,742 s each on 4 vCPUs (AMD EPYC).", "r²SCAN relaxation of the glass in our DFT code, 6 runs (116 atoms): 144 to 982 s each on 16 vCPUs (AMD EPYC, Intel Xeon).", "levels of the glass in our DFT code, once with HSE06 and twice with dielectric-dependent PBE0, 6 runs (116 atoms): 396 to 903 s each on 16 vCPUs (AMD EPYC, Intel Xeon).", "melt and quench of the insulator on the channel with PET-MAD, 10 runs (296 atoms): 1,348 to 2,479 s each on 16 vCPUs (AMD EPYC).", "r²SCAN relaxation of the stack in our DFT code, 10 runs (392 atoms): 309 to 595 s each on 16 vCPUs (AMD EPYC, Intel Xeon)."]}